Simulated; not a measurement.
{"formula": "Y3ScSn2", "space_group": "Ibam", "property": "magnetic ground state among collinear orders", "method": {"name": "r²SCAN", "program": "dft", "known_error": "On metals with no moment on V to Ni or in an f shell in our tests, it told rightly whether a magnet has a net moment or is an antiferromagnet in 4 of 7, gave moments to 7 of 18 that have no magnetic order, and made weak magnets' moments several times too large. Its competing phases and elements may have used any of our builds. Put on one zero, their energies agreed within 0.13 meV per atom in nine of ten, but about one magnetic run in fifty ended in another state."}, "notes": ["The moments are spins alone, and a site's is that within a sphere whose radius is about 0.4 of its atom's shortest bond.", "A label such as Y1 counts that element's sites, in the structure's order.", "The values with spin–orbit coupling rest on a further run, with no atom moved and the spins started along c. All the others leave it out.", "The polarisation is averaged over about 0.1 eV."], "caution": "Some of these results are doubtful; see the notes after them.", "structure": {"cell": {"a": 6.351, "b": 16.607, "c": 6.336}, "sites": [["Y", "4a", 0, 0, 0.25], ["Y", "8j", 0.2508, 0.1734, 0], ["Sc", "4b", 0.5, 0, 0.25], ["Sn", "8j", 0.243, 0.3648, 0]], "relaxed_in": "r²SCAN", "starting_structure": "a calculated one from the Alexandria database"}, "values": {"magnetic_order": "ferromagnetic", "kind_of_order_is_decided_in_this_method": false, "net_moment_μB_per_formula_unit": 0.14, "magnetisation_T": 0.01, "site_moments_μB": {"Y1": 0.06}, "spin_polarisation_at_fermi_level_percent": 10, "with_spin_orbit": {"net_spin_moment_μB_per_formula_unit": 0.12}, "without_it_on_the_same_k_points": {"net_spin_moment_μB_per_formula_unit": 0.12}, "list_of_orders": [{"order": "parallel spins", "energy_meV_per_magnetic_atom": 0}, {"order": "no moments", "energy_meV_per_magnetic_atom": 1.1}]}, "ground_state": {"method": "r²SCAN", "program": "dft", "energy_above_hull_meV_per_atom": 47}, "notes_on_the_results": {"notes": ["By their coarse meshes of k-points, the list's energies can be several meV off.", "The magnetic order is undecided, since the lowest states are too close to rank with confidence. The values are for one of them. DFT often gives a metal weak moments that the real one lacks, so this one's may not be real.", "No state is clearly lower than this one, of those found from seven collinear starts. The list's distances and energies, per magnetic atom, are from rougher runs with fewer k-points, on the structure relaxed from parallel spins. With the full k-points, and relaxed only where that promised a gain, the best other state lies 0.8 meV per magnetic atom higher. One rougher run, whose opposed spins are slight within the atomic spheres, ended 0.2 meV per magnetic atom below parallel spins, and isn't counted among the other states. The atoms that count as magnetic here are 1/3 of the Y."]}}